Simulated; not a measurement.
{"formula": "GdYZn2As2O2", "space_group": "P4mm", "property": "altermagnetism and spin splitting", "method": {"name": "r²SCAN", "program": "dft", "known_error": "Its classing of a given order agreed with a second analysis for all 137 antiferromagnets in our tests, so it is as sure as the calculated order and structure."}, "notes": ["In the calculated order, spins are opposed in all of the Gd–Gd pairs at 3.95 Å and in none at 5.59 Å. The real crystal's pattern can be another.", "The remaining notes are on the crystal's structure and ground state.", "The gap in r²SCAN is typically 20 to 30% too narrow, by our tests.", "r²SCAN can choose the wrong magnetic order, or give one to a crystal that really has none."], "values": {"is_altermagnet": false, "largest_spin_moment_within_a_sphere_μB": 6.85}, "structure": {"cell": {"a": 3.953, "c": 8.9}, "sites": [["Gd", "1a", 0, 0, 0], ["Y", "1b", 0.5, 0.5, 0.2479], ["Zn", "2c", 0.5, 0, 0.6257], ["As", "1a", 0, 0, 0.4467], ["As", "1b", 0.5, 0.5, 0.8051], ["O", "2c", 0.5, 0, 0.128]], "relaxed_in": "r²SCAN", "starting_structure": "a calculated one from the Open Quantum Materials Database"}, "ground_state": {"method": "r²SCAN", "program": "dft", "energy_above_hull_meV_per_atom": 1, "magnetic_order": "antiferromagnetic"}, "notes_on_the_results": {"notes": ["It isn't an altermagnet, since a translation takes one spin's atoms to the other's, which makes the two spins' bands the same at every k-point. None of the orders that were searched is one."]}}